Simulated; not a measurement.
{"formula": "Ag2ZnIn2S5", "space_group": "Cm", "property": "Seebeck coefficient against doping and temperature", "of": {"carriers": "electrons"}, "method": {"name": "Boltzmann equation at a constant relaxation time, on HSE06's bands with spin–orbit coupling, as our own script fitted them to its levels and r²SCAN's", "program": "The DFT code and BoltzTraP2 26.3.1", "known_error": "In our tests on 16 doped crystals with gaps under 1 eV in r²SCAN, it missed 66 measured coefficients by 20 μV/K in the median, and nine in ten by under 70. Our checks add no k-points between the lines that a note describes, so a value can occasionally be off by several times what they show, above all where many bands cross near an edge, as in a supercell."}, "notes": ["Each mass is that of one parabolic band with as many electrons and the same conductivity or Seebeck coefficient.", "The values without an axis are for grains of all orientations side by side. In so low a symmetry the axes are the conductivity's principal ones, which are found anew at each doping and temperature.", "While one sign of carrier conducts, the coefficient depends on how the relaxation time changes with energy, and not on its length. The second set of values has scattering in proportion to the density of states, which in doped crystals missed measurements by more, nearly always falling short, and sometimes had the wrong sign.", "The highest power factor is sought among the dopings of 10¹⁷ to 10²¹ per cm³ that give the coefficient the carriers' own sign, and leave the Fermi level within 0.5 eV of the gap.", "Doping only moves the Fermi level in the static crystal's bands, which is crude at 10²¹ per cm³. Phonon drag and polarons are left out, and whether the crystal can be so doped or so heated isn't calculated.", "The remaining notes are on the crystal's structure and ground state.", "r²SCAN puts Cu's and Ag's filled d levels too high, so such a compound's gap is typically 0.6 to 1.1 eV too narrow, and can close."], "caution": "Some of these results are doubtful; see the notes after them.", "values": {"net_doping_per_cm3": [1e+18, 1e+19, 1e+20, 1e+21], "seebeck_coefficient_microvolt_per_K": {"300 K": [-271, -105, -29, null], "600 K": [-362, -178, -57, null], "900 K": [-419, -229, -84, null]}, "seebeck_coefficient_with_scattering_by_density_of_states_microvolt_per_K": {"300 K": [-224, -68, -9, null], "600 K": [-308, -127, -20, null], "900 K": [-359, -170, -33, null]}, "seebeck_coefficient_by_axis_microvolt_per_K": {"best conducting": {"300 K": [-271, -106, -30, null], "600 K": [-363, -178, -59, null], "900 K": [-420, -230, -88, null]}, "second": {"300 K": [-271, -105, -29, null], "600 K": [-362, -178, -57, null], "900 K": [-419, -228, -83, null]}, "third": {"300 K": [-271, -105, -28, null], "600 K": [-362, -178, -56, null], "900 K": [-418, -228, -82, null]}}, "conductivity_over_relaxation_time_1e18_per_ohm_m_s": {"300 K": [0.15, 1.4, 11, null], "600 K": [0.14, 1.4, 10, null], "900 K": [0.13, 1.3, 10, null]}, "conductivity_over_relaxation_time_by_axis_1e18_per_ohm_m_s": {"best conducting": {"300 K": [0.16, 1.5, 11, null], "600 K": [0.15, 1.4, 11, null], "900 K": [0.14, 1.3, 11, null]}, "second": {"300 K": [0.15, 1.5, 11, null], "600 K": [0.14, 1.4, 10, null], "900 K": [0.13, 1.3, 10, null]}, "third": {"300 K": [0.14, 1.4, 9.9, null], "600 K": [0.13, 1.3, 9.7, null], "900 K": [0.12, 1.2, 9.3, null]}}, "undoped_seebeck_coefficient_microvolt_per_K": {"600 K": -656, "900 K": -459}, "undoped_seebeck_coefficient_with_scattering_by_density_of_states_microvolt_per_K": {"600 K": -1031, "900 K": -691}, "undoped_seebeck_coefficient_by_axis_microvolt_per_K": {"best conducting": {"600 K": -242, "900 K": -167}, "second": {"600 K": -889, "900 K": -634}, "third": {"600 K": -1084, "900 K": -748}}, "undoped_conductivity_over_relaxation_time_1e18_per_ohm_m_s": {"600 K": 2.8e-05, "900 K": 0.0026}, "undoped_conductivity_over_relaxation_time_by_axis_1e18_per_ohm_m_s": {"best conducting": {"600 K": 3.7e-05, "900 K": 0.0034}, "second": {"600 K": 2.4e-05, "900 K": 0.0023}, "third": {"600 K": 2.2e-05, "900 K": 0.0021}}, "undoped_carriers_of_each_sign_per_cm3": {"600 K": 160000000000000.0, "900 K": 1.6e+16}, "fermi_level_above_the_conduction_band_bottom_eV": {"300 K": [-0.01, 0.09, 0.36, null], "600 K": [-0.09, 0.06, 0.35, null], "900 K": [-0.18, 0.01, 0.34, null]}, "conductivity_mass_in_electron_masses": {"300 K": [0.18, 0.2, 0.26, null], "600 K": [0.2, 0.21, 0.27, null], "900 K": [0.22, 0.22, 0.28, null]}, "seebeck_mass_in_electron_masses": {"300 K": [0.17, 0.18, 0.21, null], "600 K": [0.18, 0.18, 0.21, null], "900 K": [0.19, 0.19, 0.21, null]}, "highest_power_factor_over_relaxation_time_1e10_W_per_m_K2_s": {"300 K": 1.7, "600 K": 4.5, "900 K": 8.0}, "doping_at_that_power_factor_per_cm3": {"300 K": 6e+18, "600 K": 2e+19, "900 K": 4e+19}, "seebeck_coefficient_at_that_power_factor_microvolt_per_K": {"300 K": -136, "600 K": -136, "900 K": -137}, "gap_of_these_bands_eV": 1.25}, "structure": {"cell": {"a": 20.972, "b": 3.984, "c": 5.849, "beta": 106.12}, "sites": [["Ag", "2a", 0, 0, 0], ["Ag", "2a", 0.2118, 0, 0.206], ["Zn", "2a", 0.4117, 0, 0.4127], ["In", "2a", 0.6032, 0, 0.6118], ["In", "2a", 0.8092, 0, 0.8003], ["S", "2a", 0.1066, 0, 0.8678], ["S", "2a", 0.3167, 0, 0.067], ["S", "2a", 0.5033, 0, 0.2746], ["S", "2a", 0.7061, 0, 0.4747], ["S", "2a", 0.903, 0, 0.6209]], "relaxed_in": "r²SCAN", "starting_structure": "a calculated one, made by putting other elements into a structure from the Materials Project or the Crystallography Open Database and relaxing it with the learned potential PET-OMat"}, "ground_state": {"method": "r²SCAN", "program": "dft", "energy_above_hull_meV_per_atom": 21, "magnetic_order": "none"}, "notes_on_the_results": {"notes": ["The bands are r²SCAN's, corrected by a fit to HSE06's own levels at 43 k-points. Near the edges the fit misses a point that is left out of it by about 1 meV, on average.", "The bands have a gap of 1.25 eV, against a gap of 0.60 eV in r²SCAN with spin–orbit coupling.", "Within 0.3 eV of their bottom, the conduction bands have minima at Γ (one valley).", "The sums count the calculated bands' states within 1.2 eV of the band edges, with BoltzTraP2's limit on the Fermi function's argument (fd._FD_XMAX) set to 60. For the second set, our script finds the mean squared velocity at each energy in bins of 0.005 meV, on up to eight randomly shifted k-meshes.", "BoltzTraP2 interpolated the bands from 871 k-points that symmetry leaves distinct, and misses further points near the edges by about 1 meV. The crystal's lattice planes lie up to 10.1 Å apart, so each k-point near a band edge was put on a line of 16 across the zone, at right angles to those planes. As a check, the sums were repeated with lines of half as many, and with a Fourier series that is smoother from one line to the next, each time with other random shifts. That changes the given tables of Seebeck coefficients and conductivities by 1% or less, with a coefficient's size taken as at least 86 μV/K and at most 500.", "The undoped values hang on the gap, and the coefficient above all on the assumption that electrons and holes have the same relaxation time. At 600 and 900 K they hold only for a perfect crystal, since a real one's defects can outnumber so few carriers. At 300 K so few carriers cross the gap that they aren't given.", "A null Seebeck coefficient at one doping is where the Fermi level would lie over 0.5 eV beyond the gap, which wasn't calculated."]}, "run_times": {"this_property": ["r²SCAN+SOC single point with band energies, 13 runs (10 atoms, 80 k-points): from 15 s (bands at 4 k-points) to 2.0 min (bands at 120 k-points) on 16 vCPUs, summing to 13 min.", "Gaussian-process model of a hybrid's correction to the bands, 3 runs: 1 to 2 s each on 4 vCPUs (AMD EPYC), summing to 5 s.", "HSE06+SOC single point with band energies, 2 runs (10 atoms, 15 k-points, light settings): 3.2 min (bands at 16 k-points) and 4.8 min (bands at 21 k-points) on 16 vCPUs (AMD EPYC).", "BoltzTraP2, band interpolation and Boltzmann transport, 3 runs (10 atoms, 10 bands): from 37 s (469 irreducible k-points) to 55 s (871 irreducible k-points) on 4 vCPUs (AMD EPYC), summing to 2.2 min.", "BoltzTraP2, band interpolation and search for valleys (10 atoms, 10 bands, 279 irreducible k-points): 16 s on 4 vCPUs (AMD EPYC).", "Together these used 5.6 vCPU-hours."]}}